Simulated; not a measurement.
{"formula": "BaZn2Al3", "space_group": "P6/mmm", "property": "relaxed structure and formation energy", "method": {"name": "r²SCAN", "program": "dft", "known_error": "On alloys and other crystals with few anions or none in our tests, it missed measured formation enthalpies by 0.05 eV per atom and volumes by 1.5% on average. Its competing phases and elements may have used any of our builds. Put on one zero, their energies agreed within 0.13 meV per atom in nine of ten, but about one magnetic run in fifty ended in another state."}, "notes": ["A learned potential took the relaxation's first steps, and DFT finished it. No distortion of lower symmetry was looked for, except any that an order of spins or orbitals brings, so the crystal may be unstable against one.", "The hull is built from a list of measured and predicted phases of these elements, in the same method. Most of those were relaxed by a learned potential and then loosely by DFT, which in a few left the potential's cell as it was.", "The states at the Fermi level are averaged over about 0.1 eV.", "The formation energy is relative to bcc Ba, hcp Zn and fcc Al.", "Our list of phases has no other structure of this formula, so none was compared."], "values": {"formation_energy_eV_per_atom": -0.226, "energy_above_hull_meV_per_atom": 43, "cohesive_energy_eV_per_atom": 2.85, "band_gap_eV": 0.0, "states_at_fermi_level_per_eV_per_atom": 0.39, "unenhanced_sommerfeld_coefficient_mJ_per_K2_per_mol_of_atoms": 0.92, "density_g_per_cm3": 4.65, "volume_Å3_per_atom": 20.77, "magnetic_order": "none", "dimensions_of_bonding": 3, "is_polar": false, "nearest_neighbours_Å": {"Zn–Al": 2.7, "Ba–Zn": 3.37}, "neighbours": {"Ba": "6 Zn at 3.37 Å, 12 Al at 3.60 Å and 2 Ba at 4.23 Å", "Zn": "6 Al at 2.70 Å, 3 Zn at 3.37 Å and 3 Ba at 3.37 Å", "Al": "4 Zn at 2.70 Å, 4 Al at 2.91 Å and 4 Ba at 3.60 Å [icosahedron]"}, "lowest_mixture_of_other_formulas": [{"formula": "BaZnAl3", "space_group": "I4mm", "share_of_atoms": 0.463, "formation_energy_eV_per_atom": -0.29, "structure_is_by_analogy": true}, {"formula": "BaAl4", "space_group": "I4/mmm", "share_of_atoms": 0.278, "formation_energy_eV_per_atom": -0.28, "structure_is_from": "the Materials Project"}, {"formula": "BaZn13", "space_group": "Fm-3c", "share_of_atoms": 0.259, "formation_energy_eV_per_atom": -0.216, "structure_is_from": "the Materials Project"}], "energy_above_that_mixture_meV_per_atom": 43}, "structure": {"cell": {"a": 5.829, "c": 4.235}, "sites": [["Ba", "1a", 0, 0, 0], ["Zn", "2c", "1/3", "2/3", 0], ["Al", "3g", 0.5, 0, 0.5]], "relaxed_in": "r²SCAN", "before_relaxation": {"source": "a calculated one from the Alexandria database", "space_group": "P6/mmm", "cell": {"a": 5.841, "c": 4.316}, "sites": [["Ba", "1a", 0, 0, 0], ["Zn", "2c", "1/3", "2/3", 0], ["Al", "3g", 0.5, 0, 0.5]]}}, "notes_on_the_results": {"notes": ["No lower state came from starting with parallel spins."]}, "run_times": {"relaxation_and_ground_state": ["The learned potential PET-MAD, first guess at the structure, which DFT may not use (6 atoms): 13 s on 4 vCPUs (AMD EPYC).", "r²SCAN single point, 5 runs (6 atoms): from 6 s (324 k-points, light settings) to 11 s (324 k-points, spin-polarised, light settings) on 4 vCPUs (AMD EPYC), summing to 45 s.", "r²SCAN relaxation (6 atoms, 441 k-points, 4 steps): 9 s on 4 vCPUs (AMD EPYC).", "r²SCAN single point with band energies (6 atoms, 441 k-points, bands at 164 k-points): 10 s on 4 vCPUs (AMD EPYC).", "Together these used 5.1 vCPU-minutes."]}}